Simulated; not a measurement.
{"formula": "HfO2", "space_group": "Pca2_1", "property": "a dopant's or impurity's charge states, levels and formation energy", "of": {"defect": "interstitial Fe"}, "series": ["Guests between the atoms in HfO2 (Pca2_1)", "Fe between the atoms in different crystals"], "results": {"r²SCAN": {"method": {"name": "r²SCAN supercell at one k-point, searched from several starting structures in PBEsol, corrected for its size, and set against HSE06's band edges", "program": "VASP 6.6.1 for the supercells and the alignment of the band edges, and our DFT code for the host's permittivities, gap in HSE06 and competing phases, with our own scripts for the search, the relaxations and the size correction", "known_error": "As it's run here, against 10 measured levels of interstitials (all in Si or Ge), this method was 0.08 eV off on average, or 7% of the gap (18% at worst), where guessing mid-gap is 27% off. Any that it didn't find in the gap (2) count as at its edge. That passed our mark. The tests of the method as it's run here weren't blind: the calculation, and our rules for which values count, were refined after results on those cases had been seen, though nothing was fitted to them. Formation energies were checked only for 8 interstitial 3d metals in Si, and were 0.43 eV (16%) from measured ones on average, and mostly too low.", "formation_energies": "They are VASP's, all raised by 0.12 eV, which is our DFT code's difference from it on single points at a charge of +2, each with its own elements. That is because VASP's PAW files here are lighter. At a charge of +5 the shifted energy still lies about 0.25 eV above our DFT code's."}, "values": {"host_band_gap_in_HSE06_eV": 6.08, "stable_charges": [5, 4, 3, 2, 1, 0, -1, -2], "transition_levels": [{"charges": "+5/+4", "above_valence_band_eV": 0.58, "below_conduction_band_eV": 5.5}, {"charges": "+4/+3", "above_valence_band_eV": 1.16, "below_conduction_band_eV": 4.92}, {"charges": "+3/+2", "above_valence_band_eV": 2.17, "below_conduction_band_eV": 3.91}, {"charges": "+2/+1", "above_valence_band_eV": 3.21, "below_conduction_band_eV": 2.87}, {"charges": "+1/0", "above_valence_band_eV": 4.28, "below_conduction_band_eV": 1.8}, {"charges": "0/-1", "above_valence_band_eV": 4.43, "below_conduction_band_eV": 1.65}, {"charges": "-1/-2", "above_valence_band_eV": 5.37, "below_conduction_band_eV": 0.72}], "formation_energy_with_fermi_level_at_valence_band_top_eV": {"+6": -6.18, "+5": -6.36, "+4": -5.77, "+3": -4.61, "+2": -2.44, "+1": 0.77, "0": 5.05, "-1": 9.48, "-2": 14.85}, "formation_energy_with_fermi_level_in_mid_gap_eV": 3.65, "growth_for_these_energies": {"favours_the_defect": "most", "chemical_potentials_from_elements_at_0_K_eV": {"Fe": 0.0}, "in_equilibrium_with": ["elemental Fe"]}, "unpaired_electrons": {"+5": 3, "+4": 2, "+3": 1, "+2": 0, "+1": 3, "0": null, "-1": 1, "-2": 0}}, "bader_charges": {"method": "Bader's partition of r²SCAN's density in our DFT code, on VASP's structures and spins, in units of e. They are usually much smaller than formal charges.", "by_the_cell's_charge": {"+5": {"guest": 1.88, "nearest_neighbours": [{"element": "O", "count": 6, "mean_charge": -1.17, "in_the_perfect_crystal": -1.37}]}, "+4": {"guest": 1.7, "nearest_neighbours": [{"element": "O", "count": 6, "mean_charge": -1.23, "in_the_perfect_crystal": -1.37}]}, "+3": {"guest": 1.46, "nearest_neighbours": [{"element": "O", "count": 6, "mean_charge": -1.28, "in_the_perfect_crystal": -1.37}]}, "+2": {"guest": 1.15, "nearest_neighbours": [{"element": "O", "count": 6, "mean_charge": -1.32, "in_the_perfect_crystal": -1.37}]}, "+1": {"guest": 0.9, "nearest_neighbours": [{"element": "O", "count": 5, "mean_charge": -1.36, "in_the_perfect_crystal": -1.37}]}, "0": {"guest": 0.56, "nearest_neighbours": [{"element": "O", "count": 5, "mean_charge": -1.36, "in_the_perfect_crystal": -1.37}]}, "−1": {"guest": 0.26, "nearest_neighbours": [{"element": "O", "count": 5, "mean_charge": -1.36, "in_the_perfect_crystal": -1.37}]}, "−2": {"guest": -0.08, "nearest_neighbours": [{"element": "O", "count": 4, "mean_charge": -1.35, "in_the_perfect_crystal": -1.37}]}}}, "second_code": {"method": "Our DFT code repeated the stable states in r²SCAN as single points on VASP's structures and spins, with its own PAW files and its own energies of the elements. It then searched each for a lower electronic state, with the spin free and the atoms held. The structures, the band edges, any change in a larger supercell and any hydrogen-like estimate are taken from the first calculation, so those aren't checked.", "levels_above_valence_band": {"(+5/+4)": {"VASP_eV": 0.58, "dft_eV": 0.62, "difference_as_percent_of_the_gap": 0.6}, "(+4/+3)": {"VASP_eV": 1.16, "dft_eV": 1.27, "difference_as_percent_of_the_gap": 1.8}, "(+3/+2)": {"VASP_eV": 2.17, "dft_eV": 2.28, "difference_as_percent_of_the_gap": 1.7}, "(+2/+1)": {"VASP_eV": 3.21, "dft_eV": 3.12, "difference_as_percent_of_the_gap": -1.5}, "(+1/0)": {"VASP_eV": 4.28, "dft_eV": 4.28, "difference_as_percent_of_the_gap": 0.0}, "(0/−1)": {"VASP_eV": 4.43, "dft_eV": 4.46, "difference_as_percent_of_the_gap": 0.5}, "(−1/−2)": {"VASP_eV": 5.37, "dft_eV": 5.38, "difference_as_percent_of_the_gap": 0.3}}, "formation_energy_from_the_elements_in_mid_gap": {"VASP_eV": 3.53, "dft_eV": 3.65, "difference_as_percent": 3.3}, "search_by_charge": {"+5": "It found no state more than 0.05 eV lower.", "+4": "It found no state more than 0.05 eV lower.", "+3": "It found no state more than 0.05 eV lower.", "+2": "It found no state more than 0.05 eV lower.", "+1": "It found no state more than 0.05 eV lower.", "0": "It found no state more than 0.05 eV lower.", "−1": "It found no state more than 0.05 eV lower.", "−2": "It found no state more than 0.05 eV lower."}}, "g0w0": {"method": "Our DFT code ran G₀W₀ from r²SCAN, without spin–orbit coupling, on the host's own cell, with a k-mesh of 3×3×3, and on the defect's closed shells, with the supercell's 96 sites and one k-point. A closed shell's quasiparticle gives the level with the atoms held, and our own code corrects that for the cell's size, taking its charge as a point. VASP's energy of the relaxation that follows is added where an electron leaves, and subtracted where one arrives. A level that takes several electrons at once is the mean of its steps. These levels weren't converged in the cell's size or checked against measurements, and a d or f level can depend strongly on the functional from which G₀W₀ starts.", "host's_gap_eV": 6.45, "levels": {"(+3/+2)": {"r²SCAN's_level_as_percent_of_HSE06's_gap": 36, "G₀W₀'s_level_above_its_valence_band_eV": 2.34, "as_percent_of_its_gap": 36, "steps": [{"from_charge": 2, "to_charge": 3, "G₀W₀'s_level_with_the_atoms_held_eV": 1.52, "r²SCAN's_relaxation_energy_eV": 0.82}]}, "(−1/−2)": {"r²SCAN's_level_as_percent_of_HSE06's_gap": 88, "G₀W₀'s_level_above_its_valence_band_eV": 5.46, "as_percent_of_its_gap": 85, "steps": [{"from_charge": -2, "to_charge": -1, "G₀W₀'s_level_with_the_atoms_held_eV": 4.12, "r²SCAN's_relaxation_energy_eV": 1.35}]}}}}, "HSE06": {"method": {"name": "HSE06 supercell at one k-point, with the atoms relaxed from where r²SCAN left them after a search in PBEsol, and also from where the other hybrid did, and corrected for its size", "program": "Our DFT code, after the semilocal runs in VASP 6.6.1, with our own scripts for the search, the relaxations and the size correction", "known_error": "As it's run here, against 9 measured levels of interstitials (all in Si or Ge), this method was 0.13 eV off on average, or 12% of the gap (28% at worst), where guessing mid-gap is 26% off. Any that it didn't find in the gap (2) count as at its edge. That missed our pass mark, since it lacked over a fifth of the levels. It gave no value for 1 more. The tests of the method as it's run here weren't blind: the calculation, and our rules for which values count, were refined after results on those cases had been seen, though nothing was fitted to them."}, "values": {"host_band_gap_eV": 6.09, "stable_charges": [5, 4, 3, 2, 1, 0, -1, -2], "transition_levels": [{"charges": "+5/+4", "above_valence_band_eV": 0.11, "below_conduction_band_eV": 5.98}, {"charges": "+4/+3", "above_valence_band_eV": 0.99, "below_conduction_band_eV": 5.11}, {"charges": "+3/+2", "above_valence_band_eV": 2.03, "below_conduction_band_eV": 4.06}, {"charges": "+2/+1", "above_valence_band_eV": 3.21, "below_conduction_band_eV": 2.89}, {"charges": "+1/0", "above_valence_band_eV": 4.59, "below_conduction_band_eV": 1.5}, {"charges": "0/-1", "above_valence_band_eV": 4.92, "below_conduction_band_eV": 1.18}, {"charges": "-1/-2", "above_valence_band_eV": 5.49, "below_conduction_band_eV": 0.61}], "capture_of_a_carrier": {"charge_before": 1, "captures": "hole", "zero_phonon_line_eV": 3.21, "relaxation_energy_eV": 0.99, "mean_phonon_energy_meV": 61, "huang_rhys_factor": 16.1, "classical_barrier_to_nonradiative_capture_eV": 1.24, "emission_peak_if_radiative_eV": 2.22, "emission_width_at_300_K_eV": 0.64}}}, "DD-RSH-CAM": {"method": {"name": "DD-RSH-CAM supercell at one k-point, with the atoms relaxed from where r²SCAN left them after a search in PBEsol, and also from where the other hybrid did, and corrected for its size", "program": "Our DFT code, after the semilocal runs in VASP 6.6.1, with our own scripts for the search, the relaxations and the size correction", "known_error": "As it's run here, against 9 measured levels of interstitials (all in Si or Ge), this method was 0.23 eV off on average, or 20% of the gap (54% at worst), and mostly too high, where guessing mid-gap is 26% off. Any that it didn't find in the gap (2) count as at its edge. That missed our pass mark, since it lacked over a fifth of the levels. It gave no value for 1 more. The tests of the method as it's run here weren't blind: the calculation, and our rules for which values count, were refined after results on those cases had been seen, though nothing was fitted to them."}, "values": {"host_band_gap_eV": 7.12, "stable_charges": null, "transition_levels": [{"charges": "+3/+2", "above_valence_band_eV": 3.12, "below_conduction_band_eV": 4.0}, {"charges": "+2/+1", "above_valence_band_eV": 4.69, "below_conduction_band_eV": 2.43}, {"charges": "+1/0", "above_valence_band_eV": 5.62, "below_conduction_band_eV": 1.5}, {"charges": "0/-2", "above_valence_band_eV": 6.06, "below_conduction_band_eV": 1.06}], "capture_of_a_carrier": {"charge_before": 3, "captures": "electron", "zero_phonon_line_eV": 4.0, "relaxation_energy_eV": 1.23, "mean_phonon_energy_meV": 70, "huang_rhys_factor": 17.5, "classical_barrier_to_nonradiative_capture_eV": 1.56, "emission_peak_if_radiative_eV": 2.77, "emission_width_at_300_K_eV": 0.74}}}}, "formation_energy_from_the_elements_in_mid_gap": {"about": "The guest comes from its element at 0 K, and any atom that it replaces returns to its own, so no compound limits their chemical potentials. The Fermi level is in the middle of HSE06's gap, and each method has its own lowest charge there. The elements have r²SCAN's structures and magnetic orders in each method, but for weak moments and moves worth under 0.05 eV, and any change that r²SCAN found in a larger supercell is added in each. Unless it's noted otherwise, the r²SCAN and rev-vdW-DF2 values are VASP's, shifted by our DFT code's difference from it on single points in r²SCAN. The HSE06 value comes from the same code and supercells as its levels, with no dispersion forces. The rev-vdW-DF2 value comes from single points in VASP on r²SCAN's structures and spins, at each charge within 0.5 eV of the lowest in r²SCAN. HSE06's and rev-vdW-DF2's formation energies haven't been checked against measurements. HSE06's value rests on elemental Fe, and a hybrid is poorly suited to a magnetic metal.", "r²SCAN": {"program": "VASP, shifted towards our DFT code", "charge": 2, "energy_eV": 3.65}, "HSE06": {"program": "our DFT code", "charge": 2, "energy_eV": 3.12, "by_charge_with_fermi_level_at_valence_band_top_eV": {"+5": -6.1, "+4": -5.99, "+3": -5.0, "+2": -2.97, "+1": 0.24, "0": 4.83, "−1": 9.75, "−2": 15.23}}, "rev-vdW-DF2": {"program": "VASP, shifted towards our DFT code", "charge": 2, "energy_eV": 3.83}, "agreement": {"on_the_sign": "they agree", "spread_eV": 0.71, "spread_as_percent_of_the_mean_size": 20}}, "explaining_quantities": {"about": "These are for the first supercell, and the charges that came out stable, except those whose energy is only an estimate. Each functional relaxes from the last one's structure, and stops once it's predicted to gain under 8 meV more (16 in r²SCAN, after its first step), so distances may be a few hundredths of an Å off its own minimum, or still the last one's. One k-point can split bonds that should be equal, by as much as 6% for a soft centre in a narrow gap, and so a splitting of that size doesn't show a real distortion. A guest's move off its site may be false too. Orbitals are Kohn–Sham ones at the supercell's one k-point, which misses the band edges, and count from that functional's own valence-band top with no correction for the cell's charge, so they aren't transition levels. The nearest atoms needn't all be bonded.", "host_band_edges_on_r²SCAN's_structure_with_the_mean_potentials_aligned": {"r²SCAN": {"valence_band_top_eV": 0.0, "conduction_band_bottom_eV": 4.9}, "HSE06": {"valence_band_top_eV": -0.73, "conduction_band_bottom_eV": 5.36}}, "host_static_permittivity_in_r²SCAN_principal_values": [19.2, 22.0, 23.7], "r²SCAN": {"moments_and_shares": "within VASP's atomic spheres", "by_charge": {"+5": {"nearest_atoms_Å": {"O": [1.81, 1.83, 1.84, 1.85, 1.86, 1.86]}, "largest_move_of_a_host_atom_Å": 0.92, "the_cell's_moment_μB": 3, "moment_on_the_guest_μB": 2.32, "highest_filled_orbital": {"eV": -0.1, "percent_on_the_guest": 1}, "lowest_empty_orbital": {"eV": 0.64, "percent_on_the_guest": 70}}, "+4": {"nearest_atoms_Å": {"O": [1.82, 1.83, 1.85, 1.87, 1.9, 1.96]}, "largest_move_of_a_host_atom_Å": 0.83, "the_cell's_moment_μB": 2, "moment_on_the_guest_μB": 1.75, "highest_filled_orbital": {"eV": 0.27, "percent_on_the_guest": 67}, "lowest_empty_orbital": {"eV": 1.28, "percent_on_the_guest": 78}}, "+3": {"nearest_atoms_Å": {"O": [1.85, 1.9, 1.91, 1.91, 1.96, 1.99]}, "largest_move_of_a_host_atom_Å": 0.71, "the_cell's_moment_μB": 1, "moment_on_the_guest_μB": 0.95, "highest_filled_orbital": {"eV": 0.74, "percent_on_the_guest": 76}, "lowest_empty_orbital": {"eV": 2.19, "percent_on_the_guest": 84}}, "+2": {"nearest_atoms_Å": {"O": [1.91, 1.93, 1.96, 1.99, 1.99, 2.02]}, "largest_move_of_a_host_atom_Å": 0.65, "the_cell's_moment_μB": 0, "highest_filled_orbital": {"eV": 1.62, "percent_on_the_guest": 83}, "lowest_empty_orbital": {"eV": 3.93, "percent_on_the_guest": 74}}, "+1": {"nearest_atoms_Å": {"O": [1.91, 1.99, 2.08, 2.09, 2.17]}, "largest_move_of_a_host_atom_Å": 0.25, "the_cell's_moment_μB": 3, "moment_on_the_guest_μB": 2.76, "highest_filled_orbital": {"eV": 2.23, "percent_on_the_guest": 76}, "lowest_empty_orbital": {"eV": 4.02, "percent_on_the_guest": 70}}, "0": {"is_settled": false, "nearest_atoms_Å": {"O": [1.89, 2.01, 2.08, 2.09, 2.15]}, "largest_move_of_a_host_atom_Å": 0.31, "the_cell's_moment_μB": 2, "moment_on_the_guest_μB": 2.31, "highest_filled_orbital": {"eV": 2.82, "percent_on_the_guest": 45}, "lowest_empty_orbital": {"eV": 4.03, "percent_on_the_guest": 65}}, "-1": {"nearest_atoms_Å": {"O": [1.93, 2.01, 2.1, 2.13, 2.16]}, "largest_move_of_a_host_atom_Å": 0.37, "the_cell's_moment_μB": 1, "moment_on_the_guest_μB": 1.44, "highest_filled_orbital": {"eV": 3.15, "percent_on_the_guest": 76}, "lowest_empty_orbital": {"eV": 4.89, "percent_on_the_guest": 18}}, "-2": {"nearest_atoms_Å": {"O": [1.89, 2.0, 2.0, 2.09]}, "largest_move_of_a_host_atom_Å": 0.48, "the_cell's_moment_μB": 0, "highest_filled_orbital": {"eV": 3.28, "percent_on_the_guest": 66}, "lowest_empty_orbital": {"eV": 4.98, "percent_on_the_guest": 2}}}}, "HSE06": {"moments_and_shares": "Hirshfeld's and Voronoi's, in our DFT code", "by_charge": {"+5": {"nearest_atoms_Å": {"O": [1.79, 1.8, 1.82, 1.83, 1.83, 1.84]}, "largest_move_of_a_host_atom_Å": 0.94, "the_cell's_moment_μB": 3, "moment_on_the_guest_μB": 2.56, "highest_filled_orbital": {"eV": -0.08, "percent_on_the_guest": 0}, "lowest_empty_orbital": {"eV": 2.1, "percent_on_the_guest": 67}}, "+4": {"nearest_atoms_Å": {"O": [1.8, 1.81, 1.83, 1.85, 1.88, 1.93]}, "largest_move_of_a_host_atom_Å": 0.86, "the_cell's_moment_μB": 2, "moment_on_the_guest_μB": 1.81, "highest_filled_orbital": {"eV": -0.08, "percent_on_the_guest": 0}, "lowest_empty_orbital": {"eV": 3.08, "percent_on_the_guest": 72}}, "+3": {"nearest_atoms_Å": {"O": [1.83, 1.89, 1.9, 1.9, 1.94, 1.96]}, "largest_move_of_a_host_atom_Å": 0.73, "the_cell's_moment_μB": 1, "moment_on_the_guest_μB": 0.95, "highest_filled_orbital": {"eV": 0.17, "percent_on_the_guest": 49}, "lowest_empty_orbital": {"eV": 4.14, "percent_on_the_guest": 76}}, "+2": {"nearest_atoms_Å": {"O": [1.86, 1.94, 2.05, 2.07, 2.1]}, "largest_move_of_a_host_atom_Å": 0.31, "the_cell's_moment_μB": 4, "moment_on_the_guest_μB": 3.41, "highest_filled_orbital": {"eV": 1.01, "percent_on_the_guest": 71}, "lowest_empty_orbital": {"eV": 4.54, "percent_on_the_guest": 59}}, "+1": {"nearest_atoms_Å": {"O": [1.92, 2.0, 2.09, 2.09, 2.19]}, "largest_move_of_a_host_atom_Å": 0.27, "the_cell's_moment_μB": 3, "moment_on_the_guest_μB": 2.73, "highest_filled_orbital": {"eV": 2.28, "percent_on_the_guest": 71}, "lowest_empty_orbital": {"eV": 5.77, "percent_on_the_guest": 28}}, "0": {"nearest_atoms_Å": {"O": [1.9, 2.01, 2.09, 2.09, 2.14]}, "largest_move_of_a_host_atom_Å": 0.33, "the_cell's_moment_μB": 2, "moment_on_the_guest_μB": 2.38, "highest_filled_orbital": {"eV": 3.49, "percent_on_the_guest": 34}, "lowest_empty_orbital": {"eV": 5.71, "percent_on_the_guest": 27}}, "-1": {"nearest_atoms_Å": {"O": [1.94, 2.02, 2.09, 2.14, 2.16]}, "largest_move_of_a_host_atom_Å": 0.39, "the_cell's_moment_μB": 1, "moment_on_the_guest_μB": 1.59, "highest_filled_orbital": {"eV": 3.56, "percent_on_the_guest": 33}, "lowest_empty_orbital": {"eV": 6.07, "percent_on_the_guest": 12}}, "-2": {"nearest_atoms_Å": {"O": [2.08, 2.1, 2.14, 2.17, 2.26], "Hf": [2.41, 2.49, 2.56]}, "largest_move_of_a_host_atom_Å": 0.71, "the_cell's_moment_μB": 2, "moment_on_the_guest_μB": 2.14, "highest_filled_orbital": {"eV": 4.3, "percent_on_the_guest": 26}, "lowest_empty_orbital": {"eV": 6.16, "percent_on_the_guest": 1}}}}, "DD-RSH-CAM": {"moments_and_shares": "Hirshfeld's and Voronoi's, in our DFT code", "by_charge": {"+6": {"is_settled": false, "nearest_atoms_Å": {"O": [1.8, 1.81, 1.82, 1.84, 1.84, 1.87]}, "largest_move_of_a_host_atom_Å": 0.81, "the_cell's_moment_μB": 4, "moment_on_the_guest_μB": 3.4, "highest_filled_orbital": {"eV": -0.16, "percent_on_the_guest": 0}, "lowest_empty_orbital": {"eV": 2.44, "percent_on_the_guest": 25}}, "+3": {"is_settled": false, "nearest_atoms_Å": {"O": [1.88, 1.95, 1.95, 1.97, 1.98, 2.0]}, "largest_move_of_a_host_atom_Å": 0.69, "the_cell's_moment_μB": 5, "moment_on_the_guest_μB": 4.21, "highest_filled_orbital": {"eV": -0.1, "percent_on_the_guest": 3}, "lowest_empty_orbital": {"eV": 5.47, "percent_on_the_guest": 56}}, "+2": {"is_settled": false, "nearest_atoms_Å": {"O": [1.93, 2.0, 2.02, 2.03, 2.1, 2.14]}, "largest_move_of_a_host_atom_Å": 0.5, "the_cell's_moment_μB": 4, "moment_on_the_guest_μB": 3.58, "highest_filled_orbital": {"eV": 1.3, "percent_on_the_guest": 69}, "lowest_empty_orbital": {"eV": 6.52, "percent_on_the_guest": 35}}, "+1": {"is_settled": false, "nearest_atoms_Å": {"O": [1.95, 2.03, 2.08, 2.11, 2.24, 2.34]}, "largest_move_of_a_host_atom_Å": 0.28, "the_cell's_moment_μB": 3, "moment_on_the_guest_μB": 2.92, "highest_filled_orbital": {"eV": 2.69, "percent_on_the_guest": 68}, "lowest_empty_orbital": {"eV": 7.03, "percent_on_the_guest": 6}}, "0": {"is_settled": false, "nearest_atoms_Å": {"O": [1.93, 2.03, 2.07, 2.09, 2.14]}, "largest_move_of_a_host_atom_Å": 0.34, "the_cell's_moment_μB": 2, "moment_on_the_guest_μB": 2.73, "highest_filled_orbital": {"eV": 4.03, "percent_on_the_guest": 27}, "lowest_empty_orbital": {"eV": 6.86, "percent_on_the_guest": 12}}, "-2": {"is_settled": false, "nearest_atoms_Å": {"O": [2.09, 2.09, 2.13, 2.15, 2.27], "Hf": [2.44, 2.53, 2.58]}, "largest_move_of_a_host_atom_Å": 0.69, "the_cell's_moment_μB": 2, "moment_on_the_guest_μB": 2.78, "highest_filled_orbital": {"eV": 4.83, "percent_on_the_guest": 28}, "lowest_empty_orbital": {"eV": 7.15, "percent_on_the_guest": 1}}}}}, "structure": {"host": {"relaxed_in": "r²SCAN", "relaxed_by": "our DFT code", "cell": {"a": 5.246, "b": 5.03, "c": 5.059}, "sites": [["Hf", "4a", 0.0325, 0.2329, 0], ["O", "4a", 0.1329, 0.4299, 0.3604], ["O", "4a", 0.2322, 0.9611, 0.75]], "starting_structure": "a calculated one from the Materials Project"}, "defect_in_r²SCAN": {"supercell_vectors_Å": [[10.492, 0.0, 0.0], [5.246, -10.06, 0.0], [5.246, 0.0, -10.118]], "the_16_nearest_atoms_from_the_guest_by_charge_Å": {"+5": [["O", 0.2, -1.15, -1.39], ["O", 1.12, -1.13, 0.91], ["O", 1.16, 1.2, -0.77], ["O", -1.31, -0.99, 0.84], ["O", -1.36, 0.87, -0.91], ["O", -0.06, 1.28, 1.34], ["Hf", 2.71, -0.13, 0.0], ["Hf", -0.7, 2.72, -0.17], ["Hf", -0.65, -2.75, -0.17], ["Hf", -0.99, 0.07, 2.74], ["Hf", -1.06, -0.22, -2.84], ["O", -2.26, -1.53, -1.44], ["Hf", -3.22, -0.16, -0.14], ["O", -2.65, 0.89, 1.69], ["O", 2.71, 0.94, 1.74], ["O", -0.07, 1.47, -3.43]], "+4": [["O", 0.35, -1.12, -1.39], ["O", 0.01, 1.26, 1.33], ["O", -1.32, 0.87, -0.96], ["O", -1.29, -1.06, 0.83], ["O", 1.13, -1.23, 0.91], ["O", 1.21, 1.31, -0.81], ["Hf", 2.6, -0.18, -0.13], ["Hf", -0.56, 2.7, -0.25], ["Hf", -0.51, -2.75, -0.18], ["Hf", -0.89, 0.0, 2.72], ["Hf", -0.95, -0.24, -2.85], ["O", -2.16, -1.54, -1.47], ["Hf", -3.13, -0.19, -0.15], ["O", -2.57, 0.84, 1.7], ["O", 2.78, 0.87, 1.63], ["O", 0.02, 1.44, -3.46]], "+3": [["O", -1.31, 0.85, -0.99], ["O", 0.44, -1.16, -1.44], ["O", 0.02, 1.31, 1.38], ["O", 1.11, -1.25, 0.92], ["O", -1.35, -1.16, 0.84], ["O", 1.22, 1.32, -0.84], ["Hf", 2.55, -0.22, -0.18], ["Hf", -0.51, 2.66, -0.26], ["Hf", -0.88, -0.09, 2.59], ["Hf", -0.46, -2.72, -0.24], ["Hf", -0.88, -0.26, -2.86], ["O", -2.1, -1.57, -1.5], ["Hf", -3.11, -0.22, -0.19], ["O", -2.58, 0.81, 1.65], ["O", 2.79, 0.84, 1.59], ["O", 0.06, 1.43, -3.48]], "+2": [["O", 1.35, 0.87, -1.04], ["O", -1.09, -1.28, 0.97], ["O", -0.47, -1.21, -1.47], ["O", -0.04, 1.37, 1.45], ["O", -1.23, 1.32, -0.86], ["O", 1.39, -1.2, 0.83], ["Hf", -2.47, -0.25, -0.19], ["Hf", 0.5, 2.6, -0.25], ["Hf", 0.85, -0.13, 2.52], ["Hf", 0.44, -2.71, -0.24], ["Hf", 0.86, -0.27, -2.83], ["O", 2.1, -1.58, -1.51], ["Hf", 3.09, -0.22, -0.2], ["O", 2.57, 0.8, 1.63], ["O", -2.78, 0.81, 1.58], ["O", -0.07, 1.42, -3.49]], "+1": [["O", 1.3, 0.87, -1.1], ["O", -1.03, -1.35, 1.03], ["O", -0.21, 1.37, 1.55], ["O", -0.71, -1.27, -1.49], ["O", -1.4, 1.38, -0.92], ["Hf", -2.49, -0.3, -0.2], ["O", 1.63, -1.63, 1.04], ["Hf", 0.7, -0.3, 2.45], ["Hf", 0.32, 2.57, -0.26], ["Hf", 0.29, -2.73, -0.2], ["O", 1.89, -1.6, -1.5], ["Hf", 0.69, -0.3, -2.85], ["O", 2.41, 0.71, 1.59], ["Hf", 2.97, -0.28, -0.22], ["O", -2.89, 0.71, 1.58], ["O", -0.24, 1.38, -3.5]], "0, not settled": [["O", -1.3, 0.82, -1.1], ["O", 0.94, -1.4, 1.09], ["O", 0.19, 1.3, 1.6], ["O", 0.74, -1.31, -1.46], ["O", 1.42, 1.35, -0.89], ["Hf", 2.46, -0.38, -0.16], ["Hf", -0.75, -0.44, 2.39], ["Hf", -0.33, 2.52, -0.2], ["Hf", -0.35, -2.7, -0.13], ["Hf", -2.87, -0.38, -0.11], ["Hf", -0.69, -0.37, -2.81], ["O", -1.83, -1.94, 1.19], ["O", -1.88, -1.71, -1.46], ["O", -2.46, 0.6, 1.68], ["O", 2.85, 0.62, 1.64], ["O", 0.24, 1.3, -3.45]], "-1": [["O", -1.34, 0.82, -1.13], ["O", 0.91, -1.4, 1.12], ["O", 1.4, 1.31, -0.85], ["O", 0.72, -1.37, -1.46], ["O", 0.19, 1.31, 1.7], ["Hf", 2.41, -0.4, -0.12], ["Hf", -0.38, 2.42, -0.12], ["Hf", -0.76, -0.44, 2.38], ["Hf", -0.39, -2.68, -0.11], ["Hf", -0.72, -0.4, -2.73], ["Hf", -2.82, -0.4, -0.06], ["O", -1.92, -1.76, -1.44], ["O", -1.86, -1.97, 1.23], ["O", -2.49, 0.59, 1.75], ["O", 2.83, 0.6, 1.69], ["O", 0.21, 1.27, -3.42]], "-2": [["O", -1.31, 0.98, -0.96], ["O", 0.8, -1.33, -1.26], ["O", 0.93, -1.2, 1.3], ["O", 1.46, 1.38, -0.59], ["Hf", -0.29, 2.4, 0.29], ["Hf", 2.48, -0.27, 0.13], ["Hf", -0.64, -0.29, -2.48], ["Hf", -0.33, -2.58, 0.12], ["Hf", -0.64, -0.21, 2.55], ["Hf", -2.67, -0.27, 0.18], ["O", -1.89, -1.69, -1.23], ["O", 0.22, 1.64, 2.28], ["O", -1.79, -1.83, 1.46], ["O", -2.43, 0.73, 2.03], ["O", 0.3, 1.38, -3.18], ["O", 2.88, 0.73, 1.94]]}}}, "notes": {"on all the methods": ["Charges from +6 to −2 were calculated, in a supercell of 96 atoms whose images lie 10.5 Å apart. There, at one mean-value k-point, away from Γ, VASP relaxed 186 defect structures with PBEsol, and then, with r²SCAN, the best at each charge that the defect held. A relaxation stops, often at its first step in the second functional, once it is predicted to gain under 4 meV more in the first or 8 meV in the second (16 after its first step), and that gain is counted. One that runs out of steps may have up to 50 meV left. The size correction (after Kumagai and Oba) uses a static permittivity of 19 to 24 by axis. Of the structures in PBEsol, 100 began from random places, at charges of +6, +5, +4, +3, +2, +1, 0, −1 and −2, and eight of these came to no usable end. Where PBEsol left other forms near the best there, the lowest few were relaxed in r²SCAN too. Last, 14 in PBEsol began from the best structure of a nearby charge. That stage found no clearly lower state that is counted.", "With r²SCAN, VASP also ran the states that are stable or nearly so in a larger supercell, of 192 atoms whose images lie 14.3 Å apart, but not every run there finished and came to rest. So they all keep the first cell's energies.", "Only its likeliest places and some random ones were calculated, so a lower one may have been missed.", "A guest that takes a host atom's site, and leaves that atom between the others, can count as this defect too, but the search often misses such forms. The values aren't compared with those of the two as separate defects, which may cost less.", "Only the nearest neighbours are listed, so longer bonds may be left out.", "Every value leaves out spin–orbit coupling, which in r²SCAN narrows the host's gap by 0.05 eV (1%).", "The host was relaxed with its symmetry kept. On a coarser k-mesh that both codes took, VASP's gap with the supercell's PAW files differs from our DFT code's in HSE06 by −0.092 eV (−1.5%), and in DD-RSH-CAM by −0.169 eV (−2.4%). The conduction-band bottom is set by our DFT code's gap, so depths below it from VASP's cells would change by as much against VASP's own.", "DD-RSH-CAM's share of exact exchange comes from the electronic permittivity in r²SCAN, and wasn't made self-consistent. Fitted to the screening in the random-phase approximation on r²SCAN's bands, its inverse range is 1.53 Å⁻¹.", "The search can still miss a lower structure. In 91 settled defects of a random sample, twelve further random starting structures at each charge that they held lowered the least energy at some Fermi level by over 0.1 eV in 11, in r²SCAN's first supercell. The median of those falls was 0.4 eV (17% of the gap), and the largest 1.9 eV. Counting unstable charges too, 27 of 424 states fell by over 0.1 eV. This record's values include no such further random structures.", "To scale any error here, 0.1 eV is 1.6% of this crystal's gap in HSE06. The tests and other runs of ours that the methods' notes cite mostly used earlier builds of the programs."], "on r²SCAN": ["Aligned by the mean electrostatic potential, HSE06's valence-band top lies 0.73 eV below r²SCAN's, and its conduction-band bottom 0.46 eV above r²SCAN's, whose gap is 4.90 eV with the supercell's settings. Unless it is said below, a deep level stays put while those edges move, so its depth changes by that edge's shift.", "At a charge of +2, it has 6 O at 1.91 to 2.02 Å. At a charge of +1, with three unpaired electrons and 85% of the atoms' spin on one Fe, it has 5 O at 1.91 to 2.17 Å. At a charge of +3, with one unpaired electron and 88% of the atoms' spin on one Fe, it has 6 O at 1.85 to 1.99 Å, and one O atom has moved 0.7 Å towards it. At a charge of +4, with two unpaired electrons and 86% of the atoms' spin on one Fe, it has 6 O at 1.82 to 1.96 Å, and one O atom has moved 0.8 Å towards it. At a charge of 0, with two unpaired electrons and 78% of the atoms' spin on one Fe, it has 5 O at 1.89 to 2.15 Å.", "Of that relaxation, 0.29 eV is the correction for the cell's size, mostly for the ions' polarisation beyond it. The motion and its forces are only those within the cell. By the forces that set off that motion, the phonons' mean energy is 68 meV, and so the Huang–Rhys factor is 13. That makes the band 0.58 eV wide at half its height in the cold, and 0.63 eV at 300 K. The two states' parabolas cross 2.5 eV up, which is the classical barrier to capture without light. Any error in HSE06's gap passes into these energies. Stiff modes rule the phonons' mean energy, so the Huang–Rhys factor is a lower bound. This isn't the light of a transition within Fe's own d or f shells, which wasn't calculated. The electron is taken from its band's edge, though by this method it first traps itself in this crystal, by 0.36 eV, which would lower the zero-phonon line by as much. In our tests of an earlier version of this method in GaN, emission peaks were 0.15 to 0.9 eV too low, or 4 to 26% of its gap.", "Where Fe has a partly filled d or f shell, its levels are less sure, since r²SCAN misplaces such a shell. The spin isn't settled, since with no unpaired electrons the charge of 0 lies only about 0.01 eV higher than with two. At a charge of +5 the correction for the cell's size is 2.2 eV. It takes the charge as a point, and hasn't been tested here at so high a charge, so what rests on that state is less sure than usual.", "With the Fermi level less than 1.54 eV above the valence-band top its energy is below zero, so it would form until it had pushed the Fermi level back.", "At a charge of +6, where it isn't stable, the last carriers may be the band's own, which only so small a cell holds near the defect. The size correction reaches 3.2 eV, so the energy at a charge of +6 and +5 is less sure. The level (+5/+4) lies inside r²SCAN's own valence band, and would leave the gap if it moved with that edge to HSE06's. By this method, the last hole at a charge of +5 is bound hardly more deeply, if at all, than one that traps itself in the perfect crystal, which gains 0.57 eV with its self-interaction avoided. So it may belong or pass to the host, and that charge may not be stable. The charge 0 is stable by only 0.08 eV, which is within this method's error, so it may not be stable at all. Its structure at a charge of +5, −1 and −2 isn't described here, and may differ by bonds that are broken or made. HSE06 often makes so wide a gap too narrow, by a few tenths of an eV or, in the widest, by over 2 eV, so levels may lie further from one edge or both than is given, and one just inside the true gap may be missed. The edges' error also passes into the formation energies of charged states, and of those with a shallow or localised carrier.", "The chemical potentials rest on energies at 0 K in r²SCAN, by our DFT code, of the elements, the host and any competing phases, each relaxed within its symmetry and searched for lower magnetic states in small cells. Those phases were picked from lists of known and predicted crystals by earlier calculations and learned potentials' estimates, so one may have been missed. Unmeasured cells that seem to be only the host with a little of the guest weren't counted."], "on HSE06": ["Our DFT code then relaxed the perfect cell and 17 of the defect's structures in HSE06, on the same lattice. The perfect cell's atoms moved by up to 0.01 Å, which gained 0.01 eV, and the defect's structures were given the same moves beforehand. The valence-band top and the gap of 6.09 eV are HSE06's by our DFT code for the crystal's own cell, whose atoms were relaxed likewise, but on a k-mesh and with its symmetry kept. That widened the gap by 0.01 eV.", "At each structure's end our DFT code searched for a lower electronic state, with the net spin free. The atoms were held in that search, so it can miss a state that is lower only once they have moved. For the states that count it found none more than 0.03 eV lower.", "At a charge of +4 the defect was also relaxed from the structure and spin that it has in DD-RSH-CAM, which gave no clearly lower state that it holds tightly. At a charge of +3 the defect was also relaxed from the structure and spin that it has in DD-RSH-CAM, which gave no clearly lower state that it holds tightly. At a charge of +2 the defect was also relaxed from the structure and spin that it has in DD-RSH-CAM, which gave no clearly lower state that it holds tightly. At a charge of −2 the defect was also relaxed from the structure and spin that it has in DD-RSH-CAM, which gave the state that counts, whose gain on relaxing is from there.", "As the Fermi level rises through the gap, the defect's charge goes from +5 to +4, then +3, then +2, then +1, then 0, then −1, then −2. (+5/+4) lies 0.11 eV above the valence-band top and 5.98 eV below the conduction-band bottom. (+4/+3) lies 0.99 eV above the valence-band top and 5.11 eV below the conduction-band bottom. (+3/+2) lies 2.03 eV above the valence-band top and 4.06 eV below the conduction-band bottom. (+2/+1) lies 3.21 eV above the valence-band top and 2.89 eV below the conduction-band bottom. (+1/0) lies 4.59 eV above the valence-band top and 1.50 eV below the conduction-band bottom. (0/−1) lies 4.92 eV above the valence-band top and 1.18 eV below the conduction-band bottom. (−1/−2) lies 5.49 eV above the valence-band top and 0.61 eV below the conduction-band bottom.", "Counting from the valence-band top, the study from r²SCAN's energies, in HSE06's gap of 6.08 eV on r²SCAN's structure, has (+5/+4) at 0.59 eV; (+4/+3) at 1.16 eV; (+3/+2) at 2.17 eV; (+2/+1) at 3.21 eV; (+1/0) at 4.28 eV; (0/−1) at 4.43 eV; (−1/−2) at 5.36 eV.", "At a charge of +2, with four unpaired electrons and 85% of the atoms' spin on one Fe, it has 5 O at 1.86 to 2.10 Å. At a charge of +3, with one unpaired electron and 89% of the atoms' spin on one Fe, it has 6 O at 1.83 to 1.96 Å, and one O atom has moved 0.7 Å towards it. At a charge of +1, with three unpaired electrons and 87% of the atoms' spin on one Fe, it has 5 O at 1.92 to 2.19 Å. At a charge of +4, with two unpaired electrons and 88% of the atoms' spin on one Fe, it has 6 O at 1.80 to 1.93 Å, and one O atom has moved 0.9 Å towards it. At a charge of 0, with two unpaired electrons and 77% of the atoms' spin on one Fe, it has 5 O at 1.90 to 2.14 Å.", "The defect's own relaxation in HSE06 gained 0.13 eV at +6, 0.06 eV at +5, 0.05 eV at +4, 0.03 eV at +3, 0.02 eV at +2, 0.02 eV at +1, 0.02 eV at 0, 0.02 eV at −1 and 0.07 eV at −2.", "At a charge of +1 the defect can capture a hole from the valence-band top, which frees 3.21 eV. The atoms then move, by 3.0 amu^½ Å in mass-weighted distance, and give 0.99 eV to phonons, so the emission peaks at 2.22 eV. Of that relaxation, 0.35 eV is the correction for the cell's size, mostly for the ions' polarisation beyond it. The motion and its forces are only those within the cell. By the forces that set off that motion, the phonons' mean energy is 61 meV, and so the Huang–Rhys factor is 16. That makes the band 0.58 eV wide at half its height in the cold, and 0.64 eV at 300 K. The two states' parabolas cross 1.2 eV up, which is the classical barrier to capture without light. Any error in HSE06's gap passes into these energies. Stiff modes rule the phonons' mean energy, so the Huang–Rhys factor is a lower bound. This isn't the light of a transition within Fe's own d or f shells, which wasn't calculated. This hybrid's light, as it's calculated here, wasn't checked against measurement.", "Where Fe has a partly filled d or f shell, its levels are less sure, since its starting structures and spins come from semilocal functionals, and a hybrid too can misplace such a shell. That near the valence-band top, and at so high a charge, (+5/+4) may not lie in the gap at all, given the error of the correction for the cell's size. At a charge of +5 the correction for the cell's size is 1.8 eV. It takes the charge as a point, and hasn't been tested here at so high a charge, so what rests on that state is less sure than usual.", "In the study in r²SCAN, the last hole at a charge of +5 is bound hardly more deeply, if at all, than one that traps itself in the perfect crystal, which gains 0.57 eV with its self-interaction avoided. So it may belong or pass to the host, and that charge may not be stable. HSE06 often makes so wide a gap too narrow, by a few tenths of an eV or, in the widest, by over 2 eV, so levels may lie further from one edge or both than is given, and one just inside the true gap may be missed."], "on DD-RSH-CAM": ["Our DFT code then relaxed the perfect cell and 17 of the defect's structures in DD-RSH-CAM, on the same lattice. The perfect cell's atoms moved by up to 0.01 Å, which gained 0.03 eV, and the defect's structures were given the same moves beforehand. The valence-band top and the gap of 7.12 eV are DD-RSH-CAM's by our DFT code for the crystal's own cell, whose atoms were relaxed likewise, but on a k-mesh and with its symmetry kept. That widened the gap by 0.03 eV. DD-RSH-CAM's share of exact exchange falls from 100% at short range to 21% at long range, which is the inverse of the crystal's electronic permittivity, and is half way between at 0.3 Å. Where a band edge is made of d levels whose shell isn't full, DD-RSH-CAM's gap can be far too wide: by 1 to 3 eV in the monoxides from MnO to NiO (Liu et al., 2020, J. Phys.: Condens. Matter 32, 015502). In our tests it is 0.7 eV too wide in TiO₂, whose shell is empty, and in LiCoO₂, whose cobalt has no moment, it is 6.5 eV where HSE06 gives 4.2.", "At a charge of +6 the last holes include some on the host's atoms, up to 3.1 Å from the guest. Their level of 0.47 eV is hardly deeper, if at all, than that of a hole in the perfect crystal, which we estimate at 1.14 eV. So that charge isn't counted. Whether a charge more positive than +3 is stable isn't known.", "At each structure's end our DFT code searched for a lower electronic state, with the net spin free. The atoms were held in that search, so it can miss a state that is lower only once they have moved. At a charge of +4 the state that counts is that search's, with four unpaired electrons, and lies 0.32 eV below the state with two unpaired electrons from which the search began, which is part of its gain on relaxing. At a charge of +3 the state that counts is that search's, with five unpaired electrons, and lies 1.44 eV below the state with one unpaired electron from which the search began, which is part of its gain on relaxing. At a charge of +2 the state that counts is that search's, with four unpaired electrons, and lies 1.27 eV below the state with no net spin from which the search began, which is part of its gain on relaxing. At a charge of −2 the state that counts is that search's, with two unpaired electrons, and lies 1.43 eV below the state with no net spin from which the search began, which is part of its gain on relaxing.", "At a charge of +4 the defect was also relaxed from the structure and spin that it has in HSE06, which gave no clearly lower state that it holds tightly. At a charge of +3 the defect was also relaxed from the structure and spin that it has in HSE06, which gave no clearly lower state that it holds tightly. At a charge of +2 the defect was also relaxed from the structure and spin that it has in HSE06, which gave no clearly lower state that it holds tightly. At a charge of −2 the defect was also relaxed from the structure and spin that it has in HSE06, which gave no clearly lower state that it holds tightly.", "As the Fermi level rises through the gap, the defect's charge seems to go from +6 to +3, then +2, then +1, then 0, then −2. (+6/+3) isn't settled, and came out 0.47 eV above the valence-band top and 6.66 eV below the conduction-band bottom. It takes more than one electron at once (negative U), and there the charge +5 lies 0.17 eV higher and +4 lies 0.14 eV higher. (+3/+2) lies 3.12 eV above the valence-band top and 4.00 eV below the conduction-band bottom. (+2/+1) lies 4.69 eV above the valence-band top and 2.43 eV below the conduction-band bottom. (+1/0) lies 5.62 eV above the valence-band top and 1.50 eV below the conduction-band bottom. (0/−2) lies 6.06 eV above the valence-band top and 1.06 eV below the conduction-band bottom. It takes more than one electron at once (negative U), and there the charge −1 lies 0.12 eV higher.", "Counting from the valence-band top, the study from r²SCAN's energies, in HSE06's gap of 6.1 eV, has (+5/+4) at 0.59 eV; (+4/+3) at 1.16 eV; (+3/+2) at 2.17 eV; (+2/+1) at 3.21 eV; (+1/0) at 4.28 eV; (0/−1) at 4.43 eV; (−1/−2) at 5.36 eV.", "At a charge of +2, with four unpaired electrons and 89% of the atoms' spin on one Fe, it has 6 O at 1.93 to 2.14 Å. At a charge of +3, with five unpaired electrons and 84% of the atoms' spin on one Fe, it has 6 O at 1.88 to 2.00 Å. At a charge of +1, with three unpaired electrons and 88% of the atoms' spin on one Fe, it has 6 O at 1.95 to 2.34 Å. At a charge of 0, with two unpaired electrons and 74% of the atoms' spin on one Fe, it has 5 O at 1.93 to 2.14 Å. At a charge of +6, with four unpaired electrons and 71% of the atoms' spin on one Fe, it has 6 O at 1.80 to 1.87 Å, and one O atom has moved 0.8 Å towards it.", "At a charge of +2 the run of a structure that isn't among the stable ones in r²SCAN didn't finish soundly, and is left out.", "The defect's own relaxation in DD-RSH-CAM gained 0.22 eV at +6, 0.05 eV at +5, 0.43 eV at +4, 1.51 eV at +3, 1.30 eV at +2, 0.07 eV at +1, 0.03 eV at 0, 0.12 eV at −1 and 1.62 eV at −2.", "At a charge of +3 the defect can capture an electron from the conduction-band bottom, which frees 4.00 eV. The atoms then move, by 3.6 amu^½ Å in mass-weighted distance, and give 1.23 eV to phonons, so the emission peaks at 2.77 eV. Of that relaxation, 0.30 eV is the correction for the cell's size, mostly for the ions' polarisation beyond it. The motion and its forces are only those within the cell. By the forces that set off that motion, the phonons' mean energy is 70 meV, and so the Huang–Rhys factor is 18. That makes the band 0.69 eV wide at half its height in the cold, and 0.74 eV at 300 K. The two states' parabolas cross 1.6 eV up, which is the classical barrier to capture without light. Any error in DD-RSH-CAM's gap passes into these energies. Stiff modes rule the phonons' mean energy, so the Huang–Rhys factor is a lower bound. This isn't the light of a transition within Fe's own d or f shells, which wasn't calculated. This hybrid's light, as it's calculated here, wasn't checked against measurement.", "Where Fe has a partly filled d or f shell, its levels are less sure, since its starting structures and spins come from semilocal functionals, and a hybrid too can misplace such a shell. At a charge of +6 the correction for the cell's size is 2.8 eV. It takes the charge as a point, and hasn't been tested here at so high a charge, so what rests on that state is less sure than usual.", "The search can miss holes that are trapped on separate anions, and the hybrid was given a further start for them only where its notes say so, on one choice of atoms. So a state with several holes may lie lower than any here, by some tenths of an eV or more, which would move or add levels on the valence band's side."]}, "run_times": ["HSE06 single point, with a search for lower states, in our DFT code (96 atoms): 19 s on one H200.", "HSE06 relaxation, with a search for lower states, in our DFT code (96 atoms): 15 s on one H200.", "HSE06 band edges of the host in our DFT code (12 atoms): 23 s on 16 vCPUs (AMD EPYC).", "HSE06 relaxation of the host's own cell in our DFT code (12 atoms): 108 s on 8 vCPUs (Intel Xeon).", "HSE06 band edges of the host in our DFT code (12 atoms): 85 s on 8 vCPUs (Intel Xeon).", "HSE06 relaxation, with a search for lower states, in our DFT code, 17 runs (97 atoms): 2,346 to 11,150 s each on 8 vCPUs (AMD EPYC, Intel Xeon).", "DD-RSH-CAM single point, with a search for lower states, in our DFT code (96 atoms): 38 s on one H200.", "DD-RSH-CAM relaxation, with a search for lower states, in our DFT code (96 atoms): 28 s on one H200.", "DD-RSH-CAM band edges of the host in our DFT code (12 atoms): 36 s on 16 vCPUs (AMD EPYC).", "DD-RSH-CAM relaxation of the host's own cell in our DFT code (12 atoms): 129 s on 8 vCPUs (AMD EPYC).", "DD-RSH-CAM band edges of the host in our DFT code (12 atoms): 186 s on 8 vCPUs (Intel Xeon).", "DD-RSH-CAM relaxation, with a search for lower states, in our DFT code, 17 runs (97 atoms): 4,881 to 32,863 s each on 8 vCPUs (AMD EPYC, Intel Xeon).", "DD-RSH-CAM relaxation, with a search for lower states, in our DFT code, which ended unfinished: 21,604 s on 8 vCPUs (Intel Xeon).", "HSE06 single point, with a search for lower states, in our DFT code (97 atoms): 2,672 s on 8 vCPUs (AMD EPYC).", "DD-RSH-CAM single point, with a search for lower states, in our DFT code (97 atoms): 7,488 s on 8 vCPUs (Intel Xeon).", "HSE06 single point of a reference in our DFT code (1 atoms): 72 s on 8 vCPUs (AMD EPYC).", "r²SCAN single point, with a search for lower states, in our DFT code, 9 runs (96 to 97 atoms): 86 to 936 s each on 8 vCPUs (AMD EPYC, Intel Xeon).", "r²SCAN single point of a reference in our DFT code (1 atoms): 8 s on 8 vCPUs (AMD EPYC).", "G₀W₀ of the host in our DFT code (12 atoms): 14 s on 16 vCPUs (AMD EPYC).", "G₀W₀ of a doped supercell in our DFT code, 2 runs (97 atoms): 609 to 611 s each on 16 vCPUs (Intel Xeon)."]}